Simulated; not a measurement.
{"formula": "Lu3AlO6", "space_group": "Cmc2_1", "property": "shifts of the vibrations at Γ with pressure", "method": {"name": "harmonic modes at Γ, from force constants by perturbation theory in r²SCAN, in cells with 2% less and more volume, with the shape and atoms relaxed", "program": "The DFT code, with our own scripts for the modes and their slopes", "known_error": "In our tests on 14 insulators without moments, half of 62 measured slopes, all under 10 cm⁻¹ per GPa, were met within 0.4, and nine in ten within 1.1."}, "notes": ["A Grüneisen parameter is −d ln ν/d ln V, and a slope is that times the frequency over the bulk modulus, both at zero pressure and 0 K.", "In our tests, two codes' Grüneisen parameters differed by up to 0.15 for lines above 170 cm⁻¹, and mostly by up to 0.4 for those from 90 to 150, and none under 90 was compared. For a line near 90 cm⁻¹ that pressure softens fast, they were −5.9 and −4.4.", "Polar modes are taken at their transverse frequencies.", "The remaining notes are on the crystal's structure and ground state.", "The gap in r²SCAN is typically 20 to 30% too narrow, by our tests."], "values": {"highest_mode_slope_cm-1_per_GPa": 4.6, "highest_mode_gruneisen_parameter": 0.99, "least_gruneisen_parameter_of_modes_from_50_cm-1": 0.65, "modes": [{"frequency_cm-1": 76, "symmetry": "A2", "allowed_in": "Raman", "gruneisen_parameter": 1.4, "slope_cm-1_per_GPa": 0.7, "kinetic_energy_and_motion": "Lu 91%"}, {"frequency_cm-1": 98, "symmetry": "B1", "allowed_in": "Raman and infrared", "gruneisen_parameter": 2.1, "slope_cm-1_per_GPa": 1.2, "kinetic_energy_and_motion": "Lu 97%"}, {"frequency_cm-1": 108, "symmetry": "B1", "allowed_in": "Raman and infrared", "gruneisen_parameter": 1.7, "slope_cm-1_per_GPa": 1.1, "kinetic_energy_and_motion": "Lu 96%"}, {"frequency_cm-1": 109, "symmetry": "A1", "allowed_in": "Raman and infrared", "gruneisen_parameter": 1.8, "slope_cm-1_per_GPa": 1.2, "kinetic_energy_and_motion": "Lu 93%"}, {"frequency_cm-1": 112, "symmetry": "B2", "allowed_in": "Raman and infrared", "gruneisen_parameter": 2.1, "slope_cm-1_per_GPa": 1.4, "kinetic_energy_and_motion": "Lu 97%"}, {"frequency_cm-1": 115, "symmetry": "A2", "allowed_in": "Raman", "gruneisen_parameter": 1.4, "slope_cm-1_per_GPa": 0.9, "kinetic_energy_and_motion": "Lu 97%"}, {"frequency_cm-1": 126, "symmetry": "A1", "allowed_in": "Raman and infrared", "gruneisen_parameter": 1.5, "slope_cm-1_per_GPa": 1.1, "kinetic_energy_and_motion": "Lu 99%"}, {"frequency_cm-1": 131, "symmetry": "A2", "allowed_in": "Raman", "gruneisen_parameter": 2.4, "slope_cm-1_per_GPa": 1.9, "kinetic_energy_and_motion": "Lu 92%"}, {"frequency_cm-1": 131, "symmetry": "B2", "allowed_in": "Raman and infrared", "gruneisen_parameter": 1.7, "slope_cm-1_per_GPa": 1.3, "kinetic_energy_and_motion": "Lu 98%"}, {"frequency_cm-1": 142, "symmetry": "A1", "allowed_in": "Raman and infrared", "gruneisen_parameter": 0.9, "slope_cm-1_per_GPa": 0.8, "kinetic_energy_and_motion": "Lu 88%"}, {"frequency_cm-1": 143, "symmetry": "A2", "allowed_in": "Raman", "gruneisen_parameter": 1.5, "slope_cm-1_per_GPa": 1.3, "kinetic_energy_and_motion": "Lu 95%"}, {"frequency_cm-1": 173, "symmetry": "A1", "allowed_in": "Raman and infrared", "gruneisen_parameter": 3.71, "slope_cm-1_per_GPa": 3.9, "kinetic_energy_and_motion": "O 83%; stretches Lu–O"}, {"frequency_cm-1": 175, "symmetry": "B2", "allowed_in": "Raman and infrared", "gruneisen_parameter": 0.99, "slope_cm-1_per_GPa": 1.1, "kinetic_energy_and_motion": "Lu 87%"}, {"frequency_cm-1": 178, "symmetry": "B2", "allowed_in": "Raman and infrared", "gruneisen_parameter": 1.42, "slope_cm-1_per_GPa": 1.5, "kinetic_energy_and_motion": "Lu 96%"}, {"frequency_cm-1": 183, "symmetry": "B1", "allowed_in": "Raman and infrared", "gruneisen_parameter": 1.67, "slope_cm-1_per_GPa": 1.9, "kinetic_energy_and_motion": "Lu 71%, O 20%"}, {"frequency_cm-1": 210, "symmetry": "A1", "allowed_in": "Raman and infrared", "gruneisen_parameter": 1.27, "slope_cm-1_per_GPa": 1.6, "kinetic_energy_and_motion": "Lu 93%"}, {"frequency_cm-1": 217, "symmetry": "A2", "allowed_in": "Raman", "gruneisen_parameter": 2.63, "slope_cm-1_per_GPa": 3.5, "kinetic_energy_and_motion": "O 66%, Al 20%"}, {"frequency_cm-1": 237, "symmetry": "B1", "allowed_in": "Raman and infrared", "gruneisen_parameter": 1.91, "slope_cm-1_per_GPa": 2.8, "kinetic_energy_and_motion": "Lu 42%, O 40%, Al 18%"}, {"frequency_cm-1": 242, "symmetry": "B2", "allowed_in": "Raman and infrared", "gruneisen_parameter": 2.63, "slope_cm-1_per_GPa": 3.9, "kinetic_energy_and_motion": "O 54%, Al 26%, Lu 20%; shifts AlO₄ groups"}, {"frequency_cm-1": 255, "symmetry": "B1", "allowed_in": "Raman and infrared", "gruneisen_parameter": 2.43, "slope_cm-1_per_GPa": 3.8, "kinetic_energy_and_motion": "O 97%; turns AlO₄ groups"}, {"frequency_cm-1": 262, "symmetry": "A1", "allowed_in": "Raman and infrared", "gruneisen_parameter": 1.12, "slope_cm-1_per_GPa": 1.8, "kinetic_energy_and_motion": "O 65%, Al 23%"}, {"frequency_cm-1": 269, "symmetry": "A2", "allowed_in": "Raman", "gruneisen_parameter": 1.62, "slope_cm-1_per_GPa": 2.6, "kinetic_energy_and_motion": "O 82%, Al 16%; turns AlO₄ groups"}, {"frequency_cm-1": 287, "symmetry": "A1", "allowed_in": "Raman and infrared", "gruneisen_parameter": 1.99, "slope_cm-1_per_GPa": 3.5, "kinetic_energy_and_motion": "O 72%, Al 17%; stretches Lu–O"}, {"frequency_cm-1": 295, "symmetry": "B2", "allowed_in": "Raman and infrared", "gruneisen_parameter": 1.52, "slope_cm-1_per_GPa": 2.7, "kinetic_energy_and_motion": "O 60%, Al 27%; shifts AlO₄ groups"}, {"frequency_cm-1": 320, "symmetry": "A2", "allowed_in": "Raman", "gruneisen_parameter": 1.51, "slope_cm-1_per_GPa": 2.9, "kinetic_energy_and_motion": "O 91%; turns AlO₄ groups"}, {"frequency_cm-1": 334, "symmetry": "A1", "allowed_in": "Raman and infrared", "gruneisen_parameter": 1.63, "slope_cm-1_per_GPa": 3.3, "kinetic_energy_and_motion": "O 81%; stretches Lu–O"}, {"frequency_cm-1": 338, "symmetry": "B1", "allowed_in": "Raman and infrared", "gruneisen_parameter": 1.66, "slope_cm-1_per_GPa": 3.4, "kinetic_energy_and_motion": "O 94%; stretches Lu–O"}, {"frequency_cm-1": 361, "symmetry": "B2", "allowed_in": "Raman and infrared", "gruneisen_parameter": 1.34, "slope_cm-1_per_GPa": 3.0, "kinetic_energy_and_motion": "O 93%; stretches Lu–O"}, {"frequency_cm-1": 368, "symmetry": "B1", "allowed_in": "Raman and infrared", "gruneisen_parameter": 1.49, "slope_cm-1_per_GPa": 3.3, "kinetic_energy_and_motion": "O 96%; stretches Lu–O"}, {"frequency_cm-1": 377, "symmetry": "A2", "allowed_in": "Raman", "gruneisen_parameter": 1.58, "slope_cm-1_per_GPa": 3.6, "kinetic_energy_and_motion": "O 97%; stretches Lu–O"}, {"frequency_cm-1": 378, "symmetry": "B2", "allowed_in": "Raman and infrared", "gruneisen_parameter": 1.63, "slope_cm-1_per_GPa": 3.7, "kinetic_energy_and_motion": "O 97%; stretches Lu–O"}, {"frequency_cm-1": 378, "symmetry": "A1", "allowed_in": "Raman and infrared", "gruneisen_parameter": 1.62, "slope_cm-1_per_GPa": 3.7, "kinetic_energy_and_motion": "O 98%; stretches Lu–O"}, {"frequency_cm-1": 387, "symmetry": "B1", "allowed_in": "Raman and infrared", "gruneisen_parameter": 1.32, "slope_cm-1_per_GPa": 3.1, "kinetic_energy_and_motion": "O 98%; turns AlO₄ groups"}, {"frequency_cm-1": 395, "symmetry": "A2", "allowed_in": "Raman", "gruneisen_parameter": 1.77, "slope_cm-1_per_GPa": 4.2, "kinetic_energy_and_motion": "O 99%; stretches Lu–O"}, {"frequency_cm-1": 406, "symmetry": "B1", "allowed_in": "Raman and infrared", "gruneisen_parameter": 0.86, "slope_cm-1_per_GPa": 2.1, "kinetic_energy_and_motion": "O 84%, Al 15%; bends AlO₄ groups"}, {"frequency_cm-1": 408, "symmetry": "B2", "allowed_in": "Raman and infrared", "gruneisen_parameter": 0.85, "slope_cm-1_per_GPa": 2.1, "kinetic_energy_and_motion": "O 76%, Al 23%; bends AlO₄ groups"}, {"frequency_cm-1": 411, "symmetry": "A1", "allowed_in": "Raman and infrared", "gruneisen_parameter": 1.07, "slope_cm-1_per_GPa": 2.7, "kinetic_energy_and_motion": "O 86%; stretches Lu–O"}, {"frequency_cm-1": 429, "symmetry": "A2", "allowed_in": "Raman", "gruneisen_parameter": 1.26, "slope_cm-1_per_GPa": 3.3, "kinetic_energy_and_motion": "O 90%; stretches Lu–O"}, {"frequency_cm-1": 444, "symmetry": "A1", "allowed_in": "Raman and infrared", "gruneisen_parameter": 1.18, "slope_cm-1_per_GPa": 3.2, "kinetic_energy_and_motion": "O 97%; stretches Lu–O"}, {"frequency_cm-1": 452, "symmetry": "B1", "allowed_in": "Raman and infrared", "gruneisen_parameter": 1.59, "slope_cm-1_per_GPa": 4.4, "kinetic_energy_and_motion": "O 96%; stretches Lu–O"}, {"frequency_cm-1": 468, "symmetry": "A2", "allowed_in": "Raman", "gruneisen_parameter": 0.79, "slope_cm-1_per_GPa": 2.2, "kinetic_energy_and_motion": "O 93%; bends AlO₄ groups"}, {"frequency_cm-1": 470, "symmetry": "B2", "allowed_in": "Raman and infrared", "gruneisen_parameter": 1.42, "slope_cm-1_per_GPa": 4.0, "kinetic_energy_and_motion": "O 99%; stretches Lu–O"}, {"frequency_cm-1": 493, "symmetry": "A1", "allowed_in": "Raman and infrared", "gruneisen_parameter": 0.88, "slope_cm-1_per_GPa": 2.6, "kinetic_energy_and_motion": "O 73%, Al 27%; bends AlO₄ groups"}, {"frequency_cm-1": 515, "symmetry": "B2", "allowed_in": "Raman and infrared", "gruneisen_parameter": 0.85, "slope_cm-1_per_GPa": 2.6, "kinetic_energy_and_motion": "O 82%, Al 15%; bends AlO₄ groups"}, {"frequency_cm-1": 551, "symmetry": "B1", "allowed_in": "Raman and infrared", "gruneisen_parameter": 1.12, "slope_cm-1_per_GPa": 3.7, "kinetic_energy_and_motion": "O 84%; stretches Lu–O"}, {"frequency_cm-1": 558, "symmetry": "B2", "allowed_in": "Raman and infrared", "gruneisen_parameter": 0.99, "slope_cm-1_per_GPa": 3.4, "kinetic_energy_and_motion": "O 94%; stretches Lu–O"}, {"frequency_cm-1": 595, "symmetry": "A1", "allowed_in": "Raman and infrared", "gruneisen_parameter": 1.13, "slope_cm-1_per_GPa": 4.1, "kinetic_energy_and_motion": "O 98%; stretches Lu–O"}, {"frequency_cm-1": 621, "symmetry": "A2", "allowed_in": "Raman", "gruneisen_parameter": 1.11, "slope_cm-1_per_GPa": 4.2, "kinetic_energy_and_motion": "O 98%; stretches Lu–O"}, {"frequency_cm-1": 650, "symmetry": "B2", "allowed_in": "Raman and infrared", "gruneisen_parameter": 1.08, "slope_cm-1_per_GPa": 4.3, "kinetic_energy_and_motion": "O 93%; stretches Lu–O"}, {"frequency_cm-1": 677, "symmetry": "A1", "allowed_in": "Raman and infrared", "gruneisen_parameter": 0.92, "slope_cm-1_per_GPa": 3.8, "kinetic_energy_and_motion": "O 94%; stretches Al–O"}, {"frequency_cm-1": 683, "symmetry": "B2", "allowed_in": "Raman and infrared", "gruneisen_parameter": 0.91, "slope_cm-1_per_GPa": 3.8, "kinetic_energy_and_motion": "O 85%; stretches Al–O"}, {"frequency_cm-1": 690, "symmetry": "B1", "allowed_in": "Raman and infrared", "gruneisen_parameter": 0.88, "slope_cm-1_per_GPa": 3.7, "kinetic_energy_and_motion": "O 71%, Al 29%; stretches Al–O antisymmetrically"}, {"frequency_cm-1": 697, "symmetry": "B2", "allowed_in": "Raman and infrared", "gruneisen_parameter": 0.81, "slope_cm-1_per_GPa": 3.4, "kinetic_energy_and_motion": "O 72%, Al 28%; stretches Al–O antisymmetrically"}, {"frequency_cm-1": 713, "symmetry": "A1", "allowed_in": "Raman and infrared", "gruneisen_parameter": 0.65, "slope_cm-1_per_GPa": 2.8, "kinetic_energy_and_motion": "O 61%, Al 39%; stretches Al–O antisymmetrically"}, {"frequency_cm-1": 725, "symmetry": "A2", "allowed_in": "Raman", "gruneisen_parameter": 0.78, "slope_cm-1_per_GPa": 3.4, "kinetic_energy_and_motion": "O 64%, Al 36%; stretches Al–O antisymmetrically"}, {"frequency_cm-1": 747, "symmetry": "A1", "allowed_in": "Raman and infrared", "gruneisen_parameter": 1.12, "slope_cm-1_per_GPa": 5.1, "kinetic_energy_and_motion": "O 60%, Al 40%; stretches Al–O antisymmetrically"}, {"frequency_cm-1": 768, "symmetry": "B2", "allowed_in": "Raman and infrared", "gruneisen_parameter": 0.99, "slope_cm-1_per_GPa": 4.6, "kinetic_energy_and_motion": "O 65%, Al 35%; stretches Al–O antisymmetrically"}], "bulk_modulus_GPa": 165, "percent_change_of_axes_for_1_percent_of_volume": {"a": 0.35, "b": 0.39, "c": 0.26}}, "structure": {"cell": {"a": 8.642, "b": 10.806, "c": 5.269}, "sites": [["Lu", "4a", 0, 0.1023, 0], ["Lu", "8b", 0.192, 0.3947, 0.0486], ["Al", "4a", 0, 0.3049, 0.5818], ["O", "4a", 0, 0.2852, 0.2499], ["O", "4a", 0, 0.4572, 0.7091], ["O", "8b", 0.1553, 0.2367, 0.7508], ["O", "8b", 0.1609, 0.0178, 0.2749]], "relaxed_in": "r²SCAN", "starting_structure": "a calculated one from the Materials Project"}, "ground_state": {"method": "r²SCAN", "program": "dft", "energy_above_hull_meV_per_atom": 30, "magnetic_order": "none"}, "notes_on_the_results": {"notes": ["A separate calculation of its harmonic spectrum, by frozen waves, found no imaginary mode at its own wavevectors."]}, "run_times": {"this_property": ["r²SCAN relaxation in a fixed cell, 6 runs (20 atoms, 180 k-points): from 14 s (1 step) to 42 s (4 steps) on 16 vCPUs (AMD EPYC), summing to 3.1 min.", "r²SCAN DFPT Γ-point phonons with their ground state, 3 runs (20 atoms, 48 k-points): 44 to 99 s each on 16 vCPUs, summing to 3.1 min.", "Together these used 1.7 vCPU-hours."]}}